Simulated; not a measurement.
{"title": "Diffusion of K through Ir, by vacancies", "series": ["Guests in Ir, on the host's site", "K in elemental metals, on the host's site"], "method": "Plane-wave PAW DFT in our DFT code, in a neutral periodic cell of the ideal crystal, of fixed size, at 0 K, with no zero-point energy or spin–orbit coupling. The learned potential PET-OMat-S 1.0 proposed starting structures, and gives none of the values. r²SCAN relaxed them with quicker settings: a 2×2×2 k-mesh, a smearing of 0.2 eV, coarser grids, larger cores for a host's late metals, and plane waves that fade out around 390 eV. r²SCAN's energies are single points at those structures, on a 6×6×6 mesh (interpolated from a coarser one) with that cutoff at 570 eV and a search for lower electronic and magnetic states, and are extrapolated from a smearing of 0.1 eV to none. PBEsol, RPBE and optB86b-vdW gave single points on the coarse mesh, with spin only where r²SCAN has moments and with those structures stretched to each one's own lattice, and take r²SCAN's correction for the mesh.", "search": "The potential found 3 forms and tried 22 paths between them. r²SCAN then made 4 relaxations, screened the saddles that could matter by single points, and made 2 climbing-image elastic bands, from bent starts. No saddle's vibrations were calculated. The search allows one vacancy, within 4.9 Å of the guest, and at most one host atom on a wrong site, so it leaves out clusters of vacancies. This is diffusion through the perfect lattice, while in a real film grain boundaries are often much faster.", "definitions": "The migration barrier is the highest saddle of the lowest path found on which the guest can travel without end, over the defect's lowest form. The pair has to travel as a whole, so the vacancy must also get round the guest, or leave it and come back. A binding energy is positive where the two attract. The activation energies are the highest saddle over the lone guest on its site, with and without the cost of making the vacancy, and hold at low temperature while few guests are paired. But where a vacancy costs less than the binding energy, most guests on these sites are paired in equilibrium, so the one with equilibrium vacancies counts from the pair, and equals the migration barrier. Clusters aren't allowed for. A guest that prefers another sort of site has to pay that difference too. A removed host atom joins the host. A relaxation volume is by how much the defect would swell a free crystal, and directions are on the conventional cell's three axes.", "known_errors": "Against measurements, the main method's activation energies were 7% off on average (0.23 eV, and at worst 32% too low, for Pt in Pt) for self-diffusion in 9 metals, and 6% off on average (0.22 eV, and at worst 17% too high, for Al in Zr) for 14 solutes in Ni, W, Ti and Zr. Differences between guests in one host were off by 0.28 eV, which is 74% of their mean size, and 10 of the 11 over 0.3 eV had the right sign. That misses our mark for the differences. The barrier wasn't checked apart from the other terms. In tests, a final mesh 1.6 times as dense moved 9 barriers by 0.01 eV on average (0.4% of their size, and 0.03 eV at most), and 21 vacancies' formation energies by 0.03 eV on average (1.4% of their size, and 0.13 eV at most). Cells of twice the size moved 14 barriers by 0.09 eV on average (3.0% of their size, and 0.39 eV at most), and 12 vacancies' formation energies by 0.07 eV on average (2.3% of their size, and 0.29 eV at most). VASP in our DFT code's place moved 7 barriers by 0.01 eV on average (0.3% of their size, and 0.02 eV at most), and 4 vacancies' formation energies by 0.01 eV on average (0.3% of their size, and 0.02 eV at most). The search can miss a lower path or form. Of 53 routes that a test searched again, twice as hard and with other potentials, 4 ended with a saddle or a resting form over 0.1 eV lower, and 2 with one that much higher, by up to 23% of the barrier. Binding energies are less sure in proportion. The denser mesh moved 7 of them by 0.03 eV on average (9% of their size, and 0.06 eV at most), and the larger cells moved 10 by 0.04 eV (10%, and 0.14 eV at most).", "host": {"name": "Ir", "structure": "face-centred cubic", "space_group": "Fm-3m (225)", "r²SCAN lattice constants, Å": [3.845, 3.845, 3.845], "r²SCAN bulk modulus, GPa": 377, "supercell": "108 sites, at least 11.53 Å from their images"}, "values": {"migration barrier, eV": {"r²SCAN": 2.53, "PBEsol": 2.67, "RPBE": 2.36, "optB86b-vdW": 2.46}, "vacancy's formation energy, eV": {"r²SCAN": 1.66, "PBEsol": 1.84, "RPBE": 1.48, "optB86b-vdW": 1.75}, "activation energy with equilibrium vacancies, eV": {"r²SCAN": 3.4, "PBEsol": 3.82, "RPBE": 3.11, "optB86b-vdW": 3.53}, "binding energy of the lowest pair, eV": {"r²SCAN": 0.79, "PBEsol": 0.69, "RPBE": 0.73, "optB86b-vdW": 0.68}, "activation energy at a fixed concentration of vacancies, eV": {"r²SCAN": 1.75, "PBEsol": 1.98, "RPBE": 1.63, "optB86b-vdW": 1.78}, "r²SCAN binding energy of a pair 4.71 Å apart, partly with the quicker settings, eV": -0.13, "the path's highest hop that moves the guest": {"in which": "the guest moves 1.48 Å", "its top over the lowest pair, eV": {"r²SCAN": 0.14, "PBEsol": 0.13, "RPBE": 0.17, "optB86b-vdW": 0.17}}, "directions": "That barrier is for travel in all three dimensions.", "agreement": "r²SCAN, PBEsol, RPBE and optB86b-vdW put the migration barrier from 2.36 to 2.67 eV, a spread of 12% of r²SCAN's value."}, "rates": {"about": "Each is log₁₀ of a rate in s⁻¹, as ν exp(−E/kT) with that functional's energy. ν is 3.2 THz, the frequency in a sine-shaped well of the limiting hop's r²SCAN height, length and mass. That leaves out the entropy and the number of equivalent hops, which can add two or more decades, and an error of 0.1 eV is 0.75 decades at 400 °C.", "one pair's passages over the highest saddle": {"100 °C": {"r²SCAN": -21.7, "PBEsol": -23.6, "RPBE": -19.4, "optB86b-vdW": -20.7}, "400 °C": {"r²SCAN": -6.5, "PBEsol": -7.5, "RPBE": -5.2, "optB86b-vdW": -5.9}, "800 °C": {"r²SCAN": 0.6, "PBEsol": -0.1, "RPBE": 1.4, "optB86b-vdW": 0.9}}, "one guest atom's, with equilibrium vacancies": {"100 °C": {"r²SCAN": -33.5, "PBEsol": -39.1, "RPBE": -29.5, "optB86b-vdW": -35.2}, "400 °C": {"r²SCAN": -13.0, "PBEsol": -16.1, "RPBE": -10.8, "optB86b-vdW": -13.9}, "800 °C": {"r²SCAN": -3.5, "PBEsol": -5.4, "RPBE": -2.1, "optB86b-vdW": -4.1}}}, "the lowest form, in r²SCAN": {"form": "The guest is on a site of Ir, 0.62 Å from its centre. Empty site: Ir (2.1 Å from the guest).", "guest's nearest atoms' distances, Å": {"Ir": [2.64, 2.64, 2.64, 2.64, 2.86, 2.86, 3.08, 3.08, 3.08, 3.08, 3.3, 3.39, 3.39]}, "guest's Bader charge, e": 0.58, "guest's Bader volume, Å³": 12.2, "guest's moment, μB": 0.0, "relaxation volume, Å³": 2.7, "atoms around the guest (x y z from it, Å)": "Ir -1.58 0.47 -2.06; Ir -1.58 0.47 2.06; Ir 0.47 -1.58 -2.06; Ir 0.47 -1.58 2.06; Ir -1.53 2.42 0.00; Ir 2.42 -1.53 0.00; Ir 0.43 2.36 -1.92; Ir 2.36 0.43 -1.92; Ir 0.43 2.36 1.92; Ir 2.36 0.43 1.92; Ir 2.33 2.33 0.00; Ir 0.43 -3.36 0.00; Ir -3.36 0.43 0.00"}, "the highest saddle, in r²SCAN": {"on a hop in which": "an atom of Ir moves 2.56 Å", "that atom's nearest atoms' distances, Å": {"Ir": [2.47, 2.47, 2.5, 2.51, 2.9, 2.94, 2.95, 3.01], "K": [3.14]}, "guest's nearest atoms' distances, Å": {"Ir": [2.68, 2.68, 2.69, 2.72, 2.83, 2.84, 2.96, 2.96, 2.97, 2.98, 3.1, 3.14]}, "guest's Bader charge, e": 0.57, "guest's Bader volume, Å³": 11.7, "guest's moment, μB": 0.0, "relaxation volume, Å³": 5.8, "atoms around the guest (x y z from it, Å)": "Ir 2.04 -1.71 0.33; Ir 2.03 0.32 -1.72; Ir -2.05 0.24 -1.73; Ir -2.08 -1.69 0.44; Ir -0.02 2.27 -1.69; Ir -0.02 -1.68 2.29; Ir 1.92 2.23 0.28; Ir 1.92 0.28 2.23; Ir -1.96 2.22 0.28; Ir -1.96 0.28 2.23; Ir -0.02 2.20 2.19; Ir -0.98 -2.51 -1.62"}, "path": {"about": "Energies here are r²SCAN's with the quicker settings, over form A, which is the lowest with the final ones. These hops can be repeated without end, and each round advances the guest by 1.36 Å along [0 1 1] on average.", "forms": {"A": {"energy, eV": 0.0, "form": "The guest is on a site of Ir, 0.62 Å from its centre. Empty site: Ir (2.1 Å from the guest)."}, "B": {"energy, eV": 0.91, "form": "The guest is on a site of Ir, 0.03 Å from its centre. Empty site: Ir (4.7 Å from the guest)."}}, "hops": [{"from": "A", "to": "B", "in which": "an atom of Ir moves 2.56 Å", "top, eV": 2.61}, {"from": "B", "to": "A", "in which": "an atom of Ir moves 2.56 Å", "top, eV": 2.61}, {"from": "A", "to": "A", "in which": "the guest moves 1.48 Å", "top, eV": 0.06}]}, "run_times": ["r²SCAN relaxation of the perfect supercell, in our DFT code (108 atoms): 62 s on 16 vCPUs (AMD EPYC).", "r²SCAN single points at the full cutoff, on the fine mesh with a search for lower electronic states, and on the coarse mesh, in our DFT code, 2 runs (107 to 108 atoms): 1,034 to 1,072 s each on 16 vCPUs (AMD EPYC).", "single points in PBEsol, RPBE, optB86b-vdW, in our DFT code, 2 runs (107 to 108 atoms): 226 to 270 s each on 8 vCPUs (AMD EPYC).", "relaxations of a reference crystal or molecule in each functional, in our DFT code, 4 runs (1 to 2 atoms): 8 to 20 s each on 8 vCPUs (AMD EPYC, Intel Xeon 6975P-C).", "a search for forms and paths with the learned potential PET-OMat-S 1.0, which only proposes structures (107 atoms): 138 s on 8 vCPUs (AMD EPYC).", "a stretch of the search for the lowest path, which is many r²SCAN relaxations and elastic bands, in our DFT code (107 atoms): 53 s on one H100.", "r²SCAN single points at the full cutoff, on the fine mesh with a search for lower electronic states, and on the coarse mesh, in our DFT code, 4 runs (107 to 108 atoms): 43 to 49 s each on one H100.", "single points in PBEsol, RPBE, optB86b-vdW, in our DFT code, 2 runs (107 to 108 atoms): 16 to 25 s each on one H100.", "a search for single sites' forms with the learned potential PET-OMat-S 1.0, which only proposes structures, 2 runs (107 to 108 atoms): 54 to 73 s each on 4 vCPUs (AMD EPYC, Intel Xeon).", "r²SCAN relaxations of one site, in our DFT code, 2 runs (107 to 108 atoms): 82 s each on 8 vCPUs (AMD EPYC, AMD EPYC 9755)."]}